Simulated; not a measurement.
{"formula": "SrTaRuAs2", "space_group": "I-4m2", "property": "electric field gradients and quadrupole couplings", "method": {"name": "r²SCAN", "program": "dft", "known_error": "In our tests on 74 crystals, 83 quadrupole couplings of various elements lay typically 10% from the measured ones, and within 25% four times in five, though small ones can be far off."}, "notes": ["The gradients are for atoms at rest. Vzz is the tensor's principal value of largest size. A coupling is the size of eQVzz/h, for the isotope's tabulated quadrupole moment Q (Stone, IAEA, INDC(NDS)-0833, 2021).", "Spin–orbit coupling is left out, which can move the gradients at and beside Ta. In our tests it moved some heavy elements' by next to nothing, and Bi's in Bi₂Se₃ by over half."], "caution": "Some of these results are doubtful; see the notes after them.", "values": {"sites": {"Sr": {"Vzz_1e21_V_per_m2": -3.31, "asymmetry": 0.0, "isotope": "87Sr", "quadrupole_coupling_size_MHz": 24.4, "highest_NQR_line_MHz": 4.07}, "Ta": {"Vzz_1e21_V_per_m2": 22.3, "asymmetry": 0.0, "isotope": "181Ta", "quadrupole_coupling_size_MHz": 1707, "highest_NQR_line_MHz": 366}, "Ru": {"Vzz_1e21_V_per_m2": 10.1, "asymmetry": 0.0, "isotope": "101Ru", "quadrupole_coupling_size_MHz": 112, "highest_NQR_line_MHz": 33.7}, "As": {"Vzz_1e21_V_per_m2": 8.68, "asymmetry": 0.29, "Vzz_axis": "at right angles to c", "isotope": "75As", "quadrupole_coupling_size_MHz": 65.2, "highest_NQR_line_MHz": 33.1}}}, "structure": {"cell": {"a": 3.949, "c": 13.546}, "sites": [["Sr", "2a", 0, 0, 0], ["Ta", "2c", 0, 0.5, 0.25], ["Ru", "2d", 0, 0.5, 0.75], ["As", "4e", 0, 0, 0.3711]], "relaxed_in": "r²SCAN", "starting_structure": "a calculated one from the Alexandria database"}, "ground_state": {"method": "r²SCAN", "program": "dft", "energy_above_hull_meV_per_atom": 103, "magnetic_order": "none"}, "notes_on_the_results": {"notes": ["By Löwdin's projections, As's p orbital along the axis of Vzz holds 1.20 electrons, and the two across it 1.28 each on average. These counts move charge from anions to cations, so they compare only between sites with like neighbours, and to about 0.03 electron. In our tests an imbalance of under 0.2 electron followed the gradient poorly.", "At Sr, Ta and Ru, a coarser mesh of k-points may change the gradient by up to a quarter, or by 0.04 × 10²¹ V/m² where it is small."]}, "run_times": {"this_property": ["r²SCAN single point with electric field gradients, 2 runs (5 atoms): 40 s (1,728 k-points) and 74 s (3,888 k-points) on 4 vCPUs (Intel Xeon).", "r²SCAN single point (5 atoms, 972 k-points): 18 s on 4 vCPUs (AMD EPYC).", "Together these used 8.8 vCPU-minutes."]}}